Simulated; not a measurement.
{"material": "amorphous DyInO₃ on Si", "family": "amorphous insulators on silicon, germanium and other cubic channels", "design": {"channel": "Si", "host": "In", "guest": "Dy", "share": 0.5, "nitrogen": 0}, "what": "one cell of amorphous DyInO₃", "formula": "Dy21In21O63", "method": "Quenched from the melt with the learned potential PET-MAD, which also gave the vibrations, and relaxed with its cell in r²SCAN (our DFT code). The gap with vibrations is from one snapshot, so its difference from the gap at rest is noisy. A gap is at Γ. It passes over one filled level for every 20 anions, and up to as many empty ones that are spread over fewer than ten atoms. The optical permittivity is from r²SCAN in VASP.", "check_against_measurements": {"summary": "This method failed its check, against internal photoemission from one group on 12 channels and photoemission from seven groups on silicon. Between channels, a change in the insulator's conduction edge over the channel's valence edge was 0.68 eV off (root mean square), where 0.5 was allowed and predicting no change gives 0.70. A change of insulator was 0.69 eV off for electrons, against 0.64, and 0.87 for holes, against 0.92. Without silica, both were about twice as far off as predicting no change. Against internal photoemission, the conduction edges of insulators other than silica lay 0.5 eV too low on silicon, on average, and 0.5 eV too high on germanium. Barriers for holes were 0.7 eV too high on average, and Al₂O₃'s and HfO₂'s on silicon 0.9 to 2.3 eV too high. Nine of the alloy channels weren't compared, SiGe among them. The channel's gap, which the barrier for electrons subtracts, is unchecked, as are the density, the permittivity and the bonds.", "properties": {}}, "known_limit": "Where our DFT code holds a lanthanide's 4f shell in the core, it uses pslibrary's PAW files with an added f projector. That projector was set by agreement with VASP, so a repeat in VASP isn't wholly independent.", "caveats": ["The learned potential treated Dy as Y. DFT has Dy with its 4f shell in the core, so the edges leave out any 4f levels.", "By our own rule, a cell is partly crystallised if its cations' strongest Bragg peak is over half a perfect crystal's. Glassy ones have 0.15 to 0.4 of it, and some lie between.", "The hybrid's gaps of these glasses can miss those of real films by about 2 eV either way. Silica's is 9.9 eV against a measured 8.9 (Afanas'ev and Stesmans, 2000)."], "quench_ps": 13.8, "partly_crystallised": false, "density_g_cm3": 7.707, "optical_permittivity_zz": 4.133, "gap_ev": {"r2scan": 2.388, "hse06": 3.345, "dielectric_dependent_pbe0": 4.002, "dielectric_dependent_pbe0_with_vibrations": 4.0}, "cations": {"Dy": {"anions_around": 6.429, "median_bond_angstrom": 2.306}, "In": {"anions_around": 5.238, "median_bond_angstrom": 2.143}}, "largest_force_left_ev_angstrom": 0.052, "structure_from_learned_potential": {"lattice_angstrom": [[11.425, 0.0, 0.0], [0.0, 11.425, 0.0], [0.0, 0.0, 11.425]], "sites_fractional": [["O", 0.8465, 0.6955, 0.971], ["Dy", 0.0704, 0.4927, 0.7679], ["Dy", 0.9333, 0.8204, 0.8563], ["In", 0.7659, 0.1649, 0.2077], ["Dy", 0.4705, 0.1906, 0.4483], ["O", 0.8341, 0.9831, 0.829], ["O", 0.772, 0.9951, 0.1079], ["Dy", 0.0819, 0.5452, 0.1125], ["O", 0.0886, 0.5259, 0.304], ["O", 0.502, 0.4801, 0.0763], ["Dy", 0.8919, 0.9541, 0.4828], ["O", 0.8922, 0.2161, 0.9228], ["O", 0.6823, 0.5041, 0.8975], ["Dy", 0.3582, 0.0825, 0.1812], ["O", 0.8923, 0.4842, 0.1286], ["O", 0.7268, 0.7491, 0.7514], ["O", 0.6314, 0.3026, 0.5346], ["O", 0.2377, 0.6396, 0.0332], ["O", 0.3183, 0.0966, 0.3772], ["Dy", 0.2823, 0.3249, 0.9844], ["O", 0.6915, 0.3233, 0.2802], ["O", 0.6503, 0.5643, 0.2989], ["Dy", 0.7204, 0.4029, 0.7099], ["O", 0.4422, 0.2898, 0.8928], ["O", 0.275, 0.8523, 0.9071], ["O", 0.0309, 0.5895, 0.5958], ["O", 0.302, 0.6689, 0.6621], ["In", 0.5536, 0.9245, 0.4243], ["O", 0.273, 0.4733, 0.8343], ["O", 0.8699, 0.5942, 0.4068], ["O", 0.9374, 0.8191, 0.6359], ["In", 0.6882, 0.9314, 0.6997], ["In", 0.189, 0.0224, 0.8797], ["In", 0.0163, 0.174, 0.3473], ["O", 0.1907, 0.1581, 0.0044], ["O", 0.6523, 0.2071, 0.0742], ["O", 0.1579, 0.3698, 0.1308], ["O", 0.5214, 0.0443, 0.5701], ["In", 0.7289, 0.7161, 0.3771], ["O", 0.4611, 0.3571, 0.3468], ["Dy", 0.271, 0.3989, 0.294], ["In", 0.3781, 0.9365, 0.6306], ["O", 0.4677, 0.9979, 0.0582], ["O", 0.0309, 0.4307, 0.9468], ["O", 0.6873, 0.234, 0.7893], ["O", 0.154, 0.2762, 0.4033], ["In", 0.7314, 0.1169, 0.9328], ["Dy", 0.0535, 0.4316, 0.4817], ["O", 0.4785, 0.6549, 0.862], ["In", 0.0257, 0.2564, 0.0365], ["In", 0.5001, 0.4641, 0.8936], ["Dy", 0.1265, 0.7621, 0.6312], ["O", 0.875, 0.3159, 0.6334], ["O", 0.249, 0.4812, 0.4738], ["In", 0.2818, 0.6615, 0.8543], ["In", 0.8186, 0.457, 0.2866], ["O", 0.7001, 0.5644, 0.576], ["Dy", 0.5047, 0.6399, 0.1786], ["O", 0.954, 0.1572, 0.1731], ["O", 0.5892, 0.8023, 0.2827], ["In", 0.8541, 0.6482, 0.628], ["In", 0.1886, 0.8114, 0.07], ["O", 0.5449, 0.0566, 0.2918], ["O", 0.7831, 0.0594, 0.6069], ["O", 0.3717, 0.2713, 0.1501], ["In", 0.6077, 0.9326, 0.1513], ["Dy", 0.5407, 0.6559, 0.6663], ["O", 0.3526, 0.5894, 0.2668], ["O", 0.5746, 0.7797, 0.0411], ["Dy", 0.5038, 0.1767, 0.7534], ["O", 0.511, 0.8427, 0.7095], ["O", 0.0417, 0.7474, 0.1661], ["Dy", 0.4647, 0.8943, 0.8995], ["Dy", 0.3197, 0.6542, 0.4383], ["In", 0.0108, 0.6918, 0.3382], ["Dy", 0.2186, 0.9344, 0.3857], ["Dy", 0.9101, 0.15, 0.7347], ["Dy", 0.9501, 0.9317, 0.1695], ["O", 0.8103, 0.0938, 0.367], ["O", 0.8714, 0.8241, 0.3251], ["O", 0.1419, 0.3587, 0.6495], ["In", 0.5888, 0.4561, 0.4409], ["Dy", 0.3332, 0.4351, 0.6393], ["O", 0.909, 0.329, 0.3846], ["O", 0.6974, 0.8432, 0.5101], ["In", 0.8559, 0.5048, 0.9535], ["O", 0.256, 0.9196, 0.1962], ["O", 0.3705, 0.245, 0.6075], ["O", 0.5199, 0.4571, 0.7129], ["O", 0.3919, 0.844, 0.4603], ["Dy", 0.1784, 0.171, 0.5935], ["O", 0.0959, 0.1154, 0.76], ["O", 0.4713, 0.572, 0.512], ["O", 0.599, 0.0202, 0.8415], ["O", 0.04, 0.9878, 0.3327], ["In", 0.794, 0.2224, 0.4983], ["O", 0.2026, 0.9523, 0.5888], ["O", 0.0509, 0.9188, 0.987], ["In", 0.5451, 0.3275, 0.1662], ["In", 0.6711, 0.6903, 0.9175], ["O", 0.8764, 0.5224, 0.7688], ["O", 0.3581, 0.0401, 0.7893], ["O", 0.1473, 0.7575, 0.4367], ["O", 0.9981, 0.1205, 0.5314], ["O", 0.0906, 0.6939, 0.813]]}, "structure_after_r2scan": {"lattice_angstrom": [[11.505, 0.066, -0.038], [0.066, 11.097, 0.146], [-0.038, 0.146, 11.532]], "sites_fractional": [["O", 0.8889, 0.6877, 0.9835], ["Dy", 0.0689, 0.4991, 0.7647], ["Dy", 0.9466, 0.8283, 0.8622], ["In", 0.7522, 0.1541, 0.2147], ["Dy", 0.4634, 0.188, 0.4409], ["O", 0.8358, 0.9949, 0.8363], ["O", 0.7727, 0.9914, 0.1079], ["Dy", 0.0471, 0.5462, 0.102], ["O", 0.0835, 0.5213, 0.295], ["O", 0.5287, 0.4871, 0.0774], ["Dy", 0.8928, 0.9523, 0.4875], ["O", 0.8875, 0.2311, 0.9252], ["O", 0.6872, 0.4993, 0.8907], ["Dy", 0.3378, 0.0946, 0.1463], ["O", 0.8775, 0.4447, 0.1113], ["O", 0.747, 0.7558, 0.7759], ["O", 0.6238, 0.3061, 0.5358], ["O", 0.2147, 0.6141, 0.0233], ["O", 0.3285, 0.1074, 0.3373], ["Dy", 0.261, 0.3583, 0.9799], ["O", 0.6827, 0.3165, 0.2892], ["O", 0.6505, 0.5624, 0.3026], ["Dy", 0.7123, 0.4069, 0.6969], ["O", 0.4203, 0.2945, 0.8919], ["O", 0.2856, 0.8466, 0.9266], ["O", 0.0205, 0.6017, 0.5913], ["O", 0.3152, 0.7173, 0.6628], ["In", 0.5663, 0.9268, 0.4281], ["O", 0.2637, 0.483, 0.8122], ["O", 0.8732, 0.5779, 0.3928], ["O", 0.9417, 0.8344, 0.6475], ["In", 0.6923, 0.9355, 0.7089], ["In", 0.1965, 0.0183, 0.8855], ["In", 0.0118, 0.1736, 0.3503], ["O", 0.1999, 0.1612, 0.0051], ["O", 0.6547, 0.2171, 0.0729], ["O", 0.1411, 0.3632, 0.1376], ["O", 0.5177, 0.0434, 0.5676], ["In", 0.7356, 0.7073, 0.3925], ["O", 0.4497, 0.3621, 0.3439], ["Dy", 0.2559, 0.4027, 0.2912], ["In", 0.3807, 0.9219, 0.6313], ["O", 0.4672, 0.9888, 0.0618], ["O", 0.0469, 0.414, 0.9385], ["O", 0.6791, 0.2448, 0.7969], ["O", 0.1509, 0.274, 0.4103], ["In", 0.7284, 0.1178, 0.9363], ["Dy", 0.0426, 0.4343, 0.4813], ["O", 0.4677, 0.6534, 0.8664], ["In", 0.0301, 0.2433, 0.0455], ["In", 0.508, 0.4605, 0.899], ["Dy", 0.1272, 0.7767, 0.6223], ["O", 0.866, 0.3188, 0.6253], ["O", 0.2379, 0.4931, 0.4732], ["In", 0.2794, 0.6674, 0.8522], ["In", 0.8122, 0.4486, 0.2753], ["O", 0.6985, 0.5872, 0.576], ["Dy", 0.5162, 0.6438, 0.1798], ["O", 0.9489, 0.147, 0.1751], ["O", 0.5972, 0.7998, 0.2903], ["In", 0.8513, 0.6607, 0.6495], ["In", 0.1908, 0.7952, 0.0779], ["O", 0.5768, 0.0649, 0.2951], ["O", 0.7801, 0.0632, 0.6088], ["O", 0.3633, 0.2951, 0.1387], ["In", 0.6093, 0.9309, 0.1556], ["Dy", 0.5311, 0.6545, 0.6746], ["O", 0.3558, 0.6015, 0.2589], ["O", 0.5973, 0.7722, 0.0398], ["Dy", 0.4943, 0.1798, 0.7575], ["O", 0.5275, 0.8444, 0.7139], ["O", 0.0417, 0.745, 0.171], ["Dy", 0.4757, 0.8786, 0.9031], ["Dy", 0.3238, 0.6615, 0.4283], ["In", 0.0153, 0.6894, 0.3437], ["Dy", 0.2286, 0.9454, 0.3758], ["Dy", 0.9104, 0.1508, 0.7289], ["Dy", 0.953, 0.9309, 0.1755], ["O", 0.8186, 0.0936, 0.3704], ["O", 0.8751, 0.8218, 0.3323], ["O", 0.1337, 0.3604, 0.6478], ["In", 0.5759, 0.4569, 0.4355], ["Dy", 0.3281, 0.4307, 0.6331], ["O", 0.906, 0.3268, 0.3827], ["O", 0.7108, 0.8453, 0.5156], ["In", 0.8481, 0.4178, 0.9357], ["O", 0.2489, 0.9218, 0.1893], ["O", 0.3649, 0.2412, 0.6018], ["O", 0.5144, 0.4525, 0.717], ["O", 0.3998, 0.8505, 0.4531], ["Dy", 0.1723, 0.1675, 0.6], ["O", 0.0922, 0.1045, 0.7657], ["O", 0.4614, 0.567, 0.5213], ["O", 0.5964, 0.0232, 0.8468], ["O", 0.0438, 0.9865, 0.339], ["In", 0.7846, 0.225, 0.4932], ["O", 0.2103, 0.9642, 0.5752], ["O", 0.0587, 0.9206, 0.9918], ["In", 0.5379, 0.3258, 0.1706], ["In", 0.7162, 0.6766, 0.941], ["O", 0.8753, 0.5091, 0.7707], ["O", 0.3581, 0.0299, 0.7883], ["O", 0.1532, 0.7625, 0.4328], ["O", 0.9952, 0.1197, 0.5404], ["O", 0.0972, 0.7041, 0.8021]]}, "run_times": ["r²SCAN and HSE06 on the channel's crystal in our DFT code (8 atoms): 26 s on 16 vCPUs (Intel Xeon).", "melt, quench and vibrations of the glass with PET-MAD, 6 runs (105 atoms): 1,313 to 1,738 s each on 4 vCPUs (AMD EPYC, Intel Xeon).", "r²SCAN relaxation of the glass in our DFT code, 6 runs (105 atoms): 130 to 475 s each on 16 vCPUs (AMD EPYC, Intel Xeon).", "levels of the glass in our DFT code, once with HSE06 and twice with dielectric-dependent PBE0, 6 runs (105 atoms): 298 to 578 s each on 16 vCPUs (AMD EPYC, Intel Xeon).", "melt and quench of the insulator on the channel with PET-MAD, 10 runs (219 atoms): 497 to 1,605 s each on 16 vCPUs (AMD EPYC, Intel Xeon).", "r²SCAN relaxation of the stack in our DFT code, 10 runs (219 atoms): 129 to 416 s each on 16 vCPUs (AMD EPYC, Intel Xeon)."]}